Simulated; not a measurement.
{"material": "amorphous SiO₂/largely crystalline HfO₂ with an oxide layer of 75% Li and 25% Ta", "family": "dipole layers between amorphous silica and largely crystalline hafnia", "design": {"dopant": "Ta", "codopant": "Li", "share": 75}, "added_cations_1e14_per_cm2": {"Li": 5.44, "Ta": 1.81}, "method": "Learned potentials made this structure. NEP89 quenched the two films, and PET-MAD relaxed them, and then, with every mass set to 25 u, melted the middle of the stack at 5000 K, held it at 3200 K for 4.5 ps, cooled it to 1400 K in 9 ps and then to 100 K, and relaxed it. r²SCAN at 500 eV (PAW, Γ point, dipole correction) then relaxed it for up to 12 steps, towards 0.12 eV/Å. Atoms tagged 0 stayed where the potentials put them, and those tagged 2 moved as one body. The undoped stacks' and crystalline oxides' values were calculated beforehand in the DFT code, with the same PAW files. A threshold shift is the vacuum step of a blank, which is the same stack with a layer of HfO₂, less this stack's.", "check_against_measurements": "This method missed its check: for six elements, differences between mean shifts were 0.32 V off, where 0.25 was allowed and predicting no change gives 0.44. That supports a large change's direction, and not its size. The other quantities are unchecked. No measured shift was compared for Li.", "limits": "There is no silicon channel, gate metal or fixed charge, and the layer was put at the interface by hand. The potentials have no explicit long-range electrostatics. PET-MAD's energies favour large dipoles more than r²SCAN's do, so it probably exaggerates differences between layers. The slab's free faces can set its gap. The melt's height is fixed by an assumed volume for each oxide, which the added thickness mostly repeats.", "note": "This is one small glass. Its step scatters from glass to glass by 0.6 to 1.2 V, depending on the layer, so only the mean of many is a prediction. A state's shares are as the DFT code divides it among the atoms, and another division would give other shares.", "zero_of_the_shifts": "The blank only adds HfO₂ to HfO₂, which should shift nothing, yet its vacuum step lies 0.26 ± 0.05 V from that of the stack with no layer, for an unknown cause. So the zero of these shifts is unsure by about that much, and those from the blank were mostly more negative than the measured ones.", "threshold_shift_of_all_cells_V": {"mean": -0.899, "standard_error": 0.077, "cells": 127, "mean_from_the_stack_with_no_layer": -0.644}, "r2SCAN": {"vacuum_step_hafnia_less_silica_eV": -1.802, "slab_gap_eV": 3.899, "highest_filled_state_shares": {"Si": 0.03, "O": 0.94, "Hf": 0.01, "Li": 0.02, "Ta": 0.0}, "lowest_empty_state_shares": {"Si": 0.0, "O": 0.35, "Hf": 0.13, "Li": 0.0, "Ta": 0.51}, "threshold_shift_V": -0.29, "largest_force_left_eV_per_angstrom": 0.089, "dopants": {"Li": {"effective_coordination_number": 3.74, "oxygen_bond_angstrom": 2.015, "share_of_its_oxygens_on_Si": 0.56, "share_of_its_oxygens_on_Hf": 0.78}, "Ta": {"effective_coordination_number": 4.73, "oxygen_bond_angstrom": 1.939, "share_of_its_oxygens_on_Si": 0.1, "share_of_its_oxygens_on_Hf": 0.8}}, "Si_O_Si_bridges": 41, "oxygens_on_one_Si": 14, "O_O_bonds": 0}, "structure_from_the_learned_potentials": {"cell_angstrom": [10.5, 10.5, 28.0], "elements": "Si O Si Si Si O O O O Si O O Si O O O O O Si O O Si O O Si Si O Si O Si O O O O Si O O Si O Si O O O Si Si O Si Si Si O Si O O O Si O O O O O O O O Si O O O O O Si O O O Hf Hf Hf Hf Hf Hf O Hf O Hf O O O O O Hf Hf O O O O Hf O O O Hf O O O O O Hf O O O O Hf Hf Hf Hf O O O O O O O O Hf O Hf O O O Hf O O O O Hf O O O O Hf O Hf O O Hf O O Li Li Ta O Li O O O Li O Li Ta Li O O", "tags": "1111011000111011111000110010011000100100011110010011110001100100001101111212212111112121222112222111121212112122121122111121122111221122222212221111111111111111", "positions_angstrom": [[9.985, 7.671, 11.772], [8.525, 7.172, 12.361], [7.166, 7.975, 11.862], [2.71, 7.95, 9.321], [8.864, 7.868, 6.41], [0.08, 1.264, 11.186], [0.711, 6.807, 12.435], [5.533, 2.681, 6.748], [7.373, 4.471, 6.108], [2.384, 2.802, 8.963], [2.945, 7.988, 13.465], [9.287, 3.587, 10.282], [4.994, 5.699, 11.814], [10.433, 10.126, 8.638], [3.358, 9.408, 9.163], [8.478, 0.936, 9.8], [9.831, 7.483, 10.136], [3.19, 1.606, 9.709], [8.365, 7.315, 9.427], [9.747, 3.645, 5.459], [7.304, 3.575, 8.552], [9.928, 2.061, 5.839], [5.825, 7.083, 12.096], [10.156, 9.266, 12.038], [4.35, 5.27, 8.868], [6.373, 3.944, 7.258], [2.303, 7.911, 10.874], [0.784, 9.171, 7.626], [3.167, 4.187, 8.748], [2.704, 4.28, 15.215], [0.058, 3.37, 12.579], [6.188, 0.344, 5.729], [8.029, 0.079, 7.574], [1.421, 7.861, 8.312], [0.054, 2.862, 11.006], [2.064, 2.247, 7.5], [4.922, 0.519, 8.081], [5.055, 3.329, 13.685], [10.311, 8.581, 6.489], [8.949, 4.845, 6.24], [3.718, 6.763, 8.947], [3.446, 3.561, 13.964], [8.434, 1.666, 12.901], [8.566, 4.403, 9.113], [4.112, 0.29, 9.482], [1.906, 10.106, 6.943], [2.13, 1.106, 6.366], [9.734, 2.323, 13.629], [5.07, 1.144, 6.581], [5.334, 5.141, 7.599], [4.492, 0.561, 12.546], [2.896, 0.495, 13.097], [4.757, 0.112, 10.989], [7.95, 5.779, 9.677], [7.746, 10.481, 5.968], [3.649, 1.097, 5.783], [9.071, 6.394, 5.735], [5.138, 5.117, 10.3], [5.594, 4.631, 12.886], [9.815, 1.931, 7.468], [0.899, 1.515, 5.368], [5.069, 10.106, 13.721], [9.45, 4.824, 7.797], [9.256, 0.728, 8.407], [8.181, 7.773, 7.895], [7.981, 8.925, 5.529], [3.387, 5.876, 12.085], [0.27, 1.159, 14.02], [8.751, 1.072, 5.251], [2.33, 7.1, 12.278], [7.309, 8.222, 10.246], [1.254, 3.269, 10.01], [1.931, 9.277, 18.56], [6.991, 9.21, 22.32], [5.319, 7.89, 17.29], [8.741, 6.626, 21.221], [5.239, 1.374, 21.218], [3.518, 5.317, 18.478], [5.239, 6.624, 21.222], [8.867, 6.236, 15.424], [6.863, 5.165, 18.581], [7.409, 8.691, 17.826], [8.777, 0.23, 11.603], [1.699, 1.214, 19.082], [1.738, 0.005, 22.689], [8.75, 0.775, 19.047], [10.494, 5.217, 20.741], [1.742, 6.441, 19.117], [10.49, 9.213, 22.32], [1.739, 6.624, 21.225], [10.487, 10.467, 20.736], [0.213, 1.083, 17.038], [1.885, 3.894, 18.626], [3.488, 10.462, 20.734], [10.49, 3.961, 22.322], [6.991, 2.487, 20.93], [1.738, 2.811, 22.746], [5.087, 3.986, 18.611], [1.559, 7.916, 17.135], [3.329, 1.656, 17.131], [8.759, 5.952, 19.022], [8.741, 8.062, 22.747], [6.42, 8.238, 15.502], [5.239, 0.003, 22.691], [6.892, 10.482, 18.588], [10.491, 7.743, 20.93], [4.036, 9.479, 16.537], [8.82, 9.275, 15.158], [8.738, 0.003, 22.695], [3.59, 10.496, 18.472], [8.741, 1.375, 21.22], [3.49, 9.21, 22.319], [0.025, 10.301, 18.605], [1.74, 8.064, 22.749], [5.219, 1.275, 19.04], [6.637, 6.27, 16.962], [6.992, 10.46, 20.735], [3.489, 7.737, 20.933], [5.214, 6.495, 19.068], [1.582, 3.109, 15.6], [3.457, 6.968, 17.185], [5.497, 2.626, 17.106], [10.489, 2.495, 20.927], [3.286, 9.508, 14.611], [0.484, 6.194, 16.958], [6.991, 7.737, 20.931], [8.737, 5.253, 22.692], [10.35, 4.903, 15.484], [10.096, 8.663, 17.568], [6.672, 1.028, 16.925], [5.24, 2.811, 22.744], [3.486, 5.21, 20.739], [0.122, 5.209, 18.669], [7.273, 3.636, 17.36], [6.987, 5.211, 20.736], [3.489, 2.488, 20.931], [5.238, 5.252, 22.694], [3.488, 3.959, 22.322], [8.741, 2.812, 22.748], [1.737, 1.376, 21.216], [9.243, 3.306, 14.84], [5.24, 8.062, 22.745], [6.99, 3.959, 22.32], [1.74, 5.254, 22.701], [1.682, 5.433, 14.75], [1.937, 2.054, 13.827], [1.044, 0.149, 12.403], [8.179, 7.946, 16.159], [1.536, 9.106, 15.553], [8.736, 2.496, 16.753], [5.144, 9.241, 18.802], [7.306, 9.478, 12.427], [5.104, 2.052, 12.704], [10.457, 10.265, 15.261], [5.763, 3.198, 15.124], [7.157, 4.824, 15.611], [1.541, 2.403, 17.445], [6.856, 9.752, 14.302], [3.632, 4.426, 16.521], [10.237, 3.749, 17.299]]}, "structure_after_r2SCAN": {"cell_angstrom": [10.5, 10.5, 28.0], "elements": "Si O Si Si Si O O O O Si O O Si O O O O O Si O O Si O O Si Si O Si O Si O O O O Si O O Si O Si O O O Si Si O Si Si Si O Si O O O Si O O O O O O O O Si O O O O O Si O O O Hf Hf Hf Hf Hf Hf O Hf O Hf O O O O O Hf Hf O O O O Hf O O O Hf O O O O O Hf O O O O Hf Hf Hf Hf O O O O O O O O Hf O Hf O O O Hf O O O O Hf O O O O Hf O Hf O O Hf O O Li Li Ta O Li O O O Li O Li Ta Li O O", "tags": "1111011000111011111000110010011000100100011110010011110001100100001101111212212111112121222112222111121212112122121122111121122111221122222212221111111111111111", "positions_angstrom": [[9.943, 7.742, 11.762], [8.472, 7.257, 12.34], [7.117, 8.059, 11.824], [2.71, 7.952, 9.306], [8.864, 7.868, 6.41], [0.064, 1.321, 11.165], [0.662, 6.878, 12.442], [5.533, 2.681, 6.748], [7.373, 4.471, 6.108], [2.384, 2.802, 8.963], [2.924, 8.076, 13.41], [9.276, 3.627, 10.273], [4.963, 5.788, 11.786], [10.433, 10.126, 8.638], [3.36, 9.409, 9.161], [8.468, 0.967, 9.786], [9.804, 7.52, 10.135], [3.171, 1.599, 9.713], [8.343, 7.334, 9.426], [9.747, 3.645, 5.459], [7.304, 3.575, 8.552], [9.928, 2.061, 5.839], [5.761, 7.189, 12.053], [10.122, 9.333, 12.02], [4.35, 5.27, 8.868], [6.373, 3.944, 7.258], [2.258, 7.923, 10.846], [0.784, 9.171, 7.626], [3.167, 4.187, 8.748], [2.654, 4.399, 15.069], [0.068, 3.453, 12.538], [6.188, 0.344, 5.729], [8.029, 0.079, 7.574], [1.421, 7.861, 8.312], [0.048, 2.917, 10.974], [2.064, 2.247, 7.5], [4.922, 0.519, 8.081], [5.014, 3.421, 13.589], [10.311, 8.581, 6.489], [8.949, 4.845, 6.24], [3.718, 6.763, 8.947], [3.404, 3.644, 13.844], [8.382, 1.797, 12.831], [8.55, 4.427, 9.105], [4.105, 0.292, 9.464], [1.906, 10.106, 6.943], [2.13, 1.106, 6.366], [9.685, 2.433, 13.57], [5.07, 1.144, 6.581], [5.334, 5.141, 7.599], [4.466, 0.674, 12.468], [2.86, 0.604, 12.986], [4.778, 0.142, 10.954], [7.93, 5.799, 9.674], [7.746, 10.481, 5.968], [3.649, 1.097, 5.783], [9.071, 6.394, 5.735], [5.131, 5.148, 10.302], [5.589, 4.749, 12.87], [9.815, 1.931, 7.468], [0.899, 1.515, 5.368], [5.039, 10.278, 13.686], [9.45, 4.824, 7.797], [9.256, 0.728, 8.407], [8.181, 7.773, 7.895], [7.981, 8.925, 5.529], [3.356, 5.93, 12.072], [0.206, 1.254, 13.948], [8.751, 1.072, 5.251], [2.286, 7.146, 12.262], [7.272, 8.253, 10.209], [1.253, 3.299, 9.988], [1.863, 9.454, 18.413], [6.927, 9.377, 22.161], [5.258, 8.04, 17.158], [8.677, 6.793, 21.062], [5.175, 1.541, 21.06], [3.46, 5.469, 18.324], [5.175, 6.791, 21.063], [8.794, 6.355, 15.298], [6.802, 5.313, 18.426], [7.344, 8.809, 17.706], [8.753, 0.311, 11.598], [1.63, 1.392, 18.93], [1.674, 0.172, 22.531], [8.686, 0.932, 18.895], [10.43, 5.384, 20.583], [1.672, 6.617, 18.954], [10.426, 9.38, 22.162], [1.675, 6.791, 21.067], [10.422, 10.634, 20.578], [0.146, 1.247, 16.896], [1.822, 4.061, 18.491], [3.424, 10.629, 20.576], [10.426, 4.128, 22.164], [6.927, 2.654, 20.772], [1.673, 2.978, 22.587], [5.023, 4.146, 18.474], [1.504, 8.068, 17.009], [3.263, 1.816, 16.984], [8.697, 6.118, 18.858], [8.677, 8.229, 22.589], [6.352, 8.384, 15.376], [5.175, 0.17, 22.532], [6.838, 10.614, 18.442], [10.427, 7.91, 20.772], [3.966, 9.634, 16.428], [8.754, 9.39, 15.02], [8.674, 0.17, 22.536], [3.529, 10.652, 18.318], [8.677, 1.542, 21.061], [3.426, 9.377, 22.16], [-0.037, 10.468, 18.452], [1.676, 8.231, 22.59], [5.169, 1.434, 18.881], [6.56, 6.391, 16.803], [6.928, 10.627, 20.576], [3.425, 7.904, 20.774], [5.153, 6.655, 18.916], [1.516, 3.248, 15.446], [3.397, 7.114, 17.034], [5.448, 2.749, 17.004], [10.425, 2.662, 20.769], [3.245, 9.634, 14.5], [0.428, 6.349, 16.786], [6.927, 7.904, 20.773], [8.673, 5.42, 22.533], [10.31, 5.058, 15.317], [10.034, 8.817, 17.438], [6.62, 1.142, 16.783], [5.176, 2.978, 22.586], [3.422, 5.377, 20.58], [0.058, 5.38, 18.502], [7.223, 3.761, 17.252], [6.923, 5.378, 20.578], [3.425, 2.655, 20.772], [5.174, 5.419, 22.536], [3.424, 4.126, 22.163], [8.677, 2.978, 22.589], [1.673, 1.543, 21.058], [9.187, 3.442, 14.752], [5.176, 8.229, 22.587], [6.926, 4.126, 22.161], [1.676, 5.421, 22.543], [1.657, 5.563, 14.59], [1.862, 2.188, 13.661], [1.015, 0.203, 12.337], [8.112, 8.068, 16.03], [1.486, 9.255, 15.428], [8.683, 2.638, 16.634], [5.082, 9.404, 18.665], [7.262, 9.569, 12.369], [5.064, 2.177, 12.565], [10.394, 10.369, 15.154], [5.707, 3.259, 15.025], [7.105, 4.94, 15.47], [1.472, 2.576, 17.304], [6.817, 9.906, 14.234], [3.566, 4.562, 16.383], [10.196, 3.904, 17.158]]}, "run_times": ["melt and quench of 2 cells with the learned potential PET-MAD, 64 runs (160 atoms): 2,686 to 5,239 s each on 4 vCPUs (AMD EPYC, Intel Xeon).", "r²SCAN relaxation, 127 runs (160 atoms): 99 to 911 s each on 16 vCPUs (AMD EPYC, Intel Xeon).", "HSE06 single point, 3 runs (160 atoms): 622 to 738 s each on 16 vCPUs (Intel Xeon)."]}